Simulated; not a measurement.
{"formula": "C15H6CuN7S", "space_group": "Pmn2_1", "property": "refractive index and optical absorption", "method": {"name": "r²SCAN+rVV10 by independent particles, moved to HSE06's gap, without excitons, local fields, phonons or spin–orbit coupling", "program": "dft", "known_error": "In our tests on 54 crystals with direct gaps over 1.2 eV, it missed the refractive index measured below the gap by 3% on average, while Abbe numbers were about a quarter too high, and absorption near the edge was often only half the measured."}, "notes": ["The onsets share the error of HSE06's gap. In our tests on 80 compounds of Cu or Ag, HSE06 missed the measured gap by 0.35 eV on average, and was usually too narrow.", "Coordinates of k are in the reciprocal axes of the conventional cell.", "The remaining notes are on the crystal's structure and ground state.", "r²SCAN+rVV10 puts Cu's and Ag's filled d levels too high, so such a compound's gap is typically 0.6 to 1.1 eV too narrow, and can close."], "caution": "Some of these results are doubtful; see the notes after them.", "values": {"refractive_index_at_long_wavelengths": 1.96, "electronic_permittivity": 3.84, "refractive_index_at_589_nm": 2.24, "refractive_index_at_589_nm_by_polarisation": {"along a": 2.44, "along b": 2.07, "along c": 2.18}, "birefringence_at_long_wavelengths": 0.041, "birefringence_at_589_nm": 0.366, "abbe_number": null, "onset_of_direct_absorption_at_1_per_μm_eV": 2.01, "onset_above_band_gap_eV": 0.22, "onset_of_direct_absorption_at_10_per_μm_eV": 2.41, "direct_absorption_at_589_nm_per_μm": 2.7, "efficiency_of_an_ideal_solar_cell_0.5_μm_thick_by_direct_absorption_percent": 20.9}, "structure": {"cell": {"a": 22.631, "b": 6.051, "c": 5.285}, "sites": [["Cu", "2a", 0, 0.0507, -0.0098], ["C", "2a", 0, 0.5704, 0.182], ["C", "4b", 0.0868, 0.9434, 0.6056], ["C", "4b", 0.1061, 0.2767, 0.7984], ["C", "4b", 0.1323, 0.9763, 0.4323], ["C", "4b", 0.1441, 0.8159, 0.2438], ["C", "4b", 0.153, 0.3221, 0.6385], ["C", "4b", 0.1662, 0.171, 0.4483], ["C", "4b", 0.2126, 0.2089, 0.2724], ["N", "2a", 0, 0.7546, 0.112], ["N", "4b", 0.0733, 0.0924, 0.7832], ["N", "4b", 0.154, 0.6876, 0.0876], ["N", "4b", 0.2492, 0.2369, 0.1236], ["H", "4b", 0.0607, 0.7933, 0.5997], ["H", "4b", 0.0943, 0.3922, 0.9464], ["H", "4b", 0.1787, 0.4715, 0.6628], ["S", "2a", 0, 0.3208, 0.3006]], "relaxed_in": "r²SCAN+rVV10", "starting_structure": "a measured one from the Crystallography Open Database"}, "ground_state": {"method": "r²SCAN+rVV10", "program": "dft", "energy_above_hull_meV_per_atom": 350, "magnetic_order": "none"}, "notes_on_the_results": {"notes": ["Every transition is moved up by 0.94 eV, which makes the least direct gap 1.84 eV, as in HSE06. The band gap in HSE06 is 1.79 eV, and without phonons nothing is absorbed between the two.", "The transition across r²SCAN+rVV10's least direct gap, at the zone-boundary point k = (0, 0.5, 0), is forbidden or nearly so: its Kane energy 2|p|²/m is under 0.01 eV. The first transition at that point whose mean Kane energy is 1 eV or more lies 2.74 eV higher.", "Some polarisation reaches 1 per μm at 1.97 eV, and at 2.38 eV all of them do, a spread of 0.41 eV. By axis, it is first reached at 1.97 eV along a, 2.38 eV along b and 2.03 eV along c.", "Up to 9 eV, the mean ε₂, smoothed by 0.1 eV, has 5 peaks, of which the lowest in energy and the most prominent are 1.6 at 2.5 eV, 5.9 at 5.0 eV, 5.9 at 5.5 eV and 2.2 at 7.5 eV.", "Light of 589 nm lies above the direct gap, so the index there is the real part of a complex one, which we haven't tested and which can change fast with the wavelength. The mean index doesn't rise from 656 nm to 486, where it is 2.15 and 2.01, so it has no Abbe number.", "Sunlight (AM1.5G) offers 19.9 mA/cm² above the band gap of 1.79 eV, of which a film 500 nm thick on a mirror, with no reflection at its front, absorbs 15.3. With only the radiative loss of a perfect absorber with that gap, a film's efficiency would be 20.9%. That is as uncertain as the absorption near the edge.", "The shift exceeds the gap that it corrects, so the strength of the absorption near the edge is uncertain. Local fields would lower the index and the absorption most for light polarised perpendicular to its chains."]}, "run_times": {"this_property": ["HSE06 single point with band energies (60 atoms, 18 k-points, bands at 7 k-points): 59 s on 32 vCPUs (AMD EPYC).", "r²SCAN+rVV10 single point with independent-particle optics (60 atoms, 50 k-points, 289 bands, k·p interpolation between the k-points): 1.9 min on 16 vCPUs (AMD EPYC).", "r²SCAN+rVV10 single point with independent-particle optics (60 atoms, 50 k-points, 1 k-point for the optics, 74 empty bands): 76 s on 16 vCPUs (AMD EPYC).", "Together these used 82 vCPU-minutes."]}}